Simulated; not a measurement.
{"formula": "CaAg2AlF8", "space_group": "P2/m", "property": "magnetic ordering temperature, exchange couplings and magnons", "method": {"name": "r²SCAN fit to collinear orders' energies, with a classical Monte Carlo", "program": "The DFT code and UppASD 6.0.2", "known_error": "Our tests had too few crystals with such spins to give its error."}, "notes": ["These values belong to the calculated collinear order, which may well not be the real one, and another order would have others.", "The couplings are from the energies of collinear orders, with the relaxed crystal held. 16 runs were made, in cells of up to 24 atoms. The k-meshes have 54 to 108 points.", "The Curie–Weiss temperature is much rougher than an ordering temperature, and can have the wrong sign where couplings compete.", "A coupling's neighbours are the number of such pairs that an atom of its first site has, on average.", "With the same couplings, quantum spins S would have mean-field and Curie–Weiss temperatures (S + 1)/S times as large as these classical ones.", "The remaining notes are on the crystal's structure and ground state.", "r²SCAN can choose the wrong magnetic order, or give one to a crystal that really has none."], "caution": "The crystal's structure or ground state is in some doubt; see the notes after the results.", "structure": {"cell": {"a": 4.948, "b": 6.59, "c": 5.171, "beta": 93.49}, "sites": [["Ag", "2i", 0, 0.2693, 0], ["Ca", "1g", 0.5, 0, 0.5], ["Al", "1h", 0.5, 0.5, 0.5], ["F", "2m", 0.1378, 0, 0.2248], ["F", "2n", 0.1965, 0.5, 0.2798], ["F", "4o", 0.3618, 0.2972, 0.6895]], "relaxed_in": "r²SCAN", "starting_structure": "a calculated one from the Alexandria database"}, "values": {"curie_temperature_K": null, "mean_field_temperature_K": null, "curie_weiss_temperature_K": 351, "model_keeps_the_order": true, "magnon_bandwidth_meV": null, "mean_spins_with_what_they_induce_μB": {"Ag": 0.5}, "chief_couplings": [{"pair": "Ag–Ag", "distance_Å": 3.55, "neighbours": 1, "J_meV": 90.7}]}, "ground_state": {"method": "r²SCAN", "program": "dft", "energy_above_hull_meV_per_atom": 66, "magnetic_order": "ferromagnetic", "kind_of_order_is_decided_in_this_method": false}, "notes_on_the_results": {"notes": ["They are fitted to E = −Σ J e·e over pairs of unit vectors, so a positive J favours parallel spins. There are 7 couplings, out to 6.1 Å, which take in those of longer bonds. Of the couplings, 6 are too small to tell from none, and taken as none. The fit misses the energies by 0.40 meV per spin, where those energies span 91 meV per spin. Divalent silver is like divalent copper, for which KCuF₃ came out over four times too warm, and it has hardly been tested here.", "All of one atom's couplings add up to: Ag +90.7 meV.", "In the model this order is stable against every small turn, so no spiral, canting or other order lies lower.", "In a classical Monte Carlo (UppASD) it is disordered even at a twenty-fifth of the 351 K of mean field, so no ordering temperature or magnons are given. Its couplings of over a twentieth of the strongest join the spins only into small groups.", "The remaining notes are on the crystal's structure and ground state.", "The magnetic order is undecided, since the lowest states are too close to rank with confidence.", "The gap depends on the order: in r²SCAN and on the same k-points, another state, with opposed spins and no net moment, has a gap that is 0.06 eV wider.", "Without a U, the gap in r²SCAN of a compound with moments on an open d shell can be several times too narrow."]}, "run_times": {"this_property": ["r²SCAN single point, 2 runs (12 atoms, 108 k-points, spin-polarised): 16 to 47 s each on 4 vCPUs (AMD EPYC).", "r²SCAN single point, 14 runs (24 atoms, spin-polarised): from 9 s to 15 s (both of those: 54 k-points) on 16 vCPUs (AMD EPYC), summing to 2.7 min.", "UppASD, classical Heisenberg Monte Carlo temperature scan with the model's ground state and spin waves (2 spins and 1 coupling per cell, supercells of some thousands of spins): 8 s on 16 vCPUs (AMD EPYC).", "Together these used 49 vCPU-minutes."]}}